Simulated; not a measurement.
{"material": "amorphous La₀.₅Tb₀.₅O₁.₀₉N₀.₂₇ on Si", "family": "amorphous insulators on silicon, germanium and other cubic channels", "design": {"channel": "Si", "host": "Tb", "guest": "La", "share": 0.5, "nitrogen": 0.2}, "what": "one periodic stack of amorphous La₀.₅Tb₀.₅O₁.₀₉N₀.₂₇ and Si(001), with two interfaces", "formula": "La23Tb23N16O61Si88", "method": "A stack is periodic, with two abrupt interfaces on Si(001), and has no native oxide, interlayer, hydrogen or fixed charge. The insulator has just enough extra anions to take the electrons of the faces' cut bonds. The insulator was melted and quenched between the faces by the learned potential PET-MAD, with every mass set to 25 u, under restraints that keep the channel whole, its back bonds free of anions, the anions apart and the film unpolarised. Then r²SCAN relaxed it for up to about eight steps at one k-point, with the channel's inner planes held, and lined up the two sides by the potentials at their atoms. The insulator's edges are medians over 6 cells of the glass alone, which PET-MAD quenched and r²SCAN relaxed. They are from PBE0 with 1/ε∞ of exact exchange, in one snapshot of PET-MAD's zero-point and 300 K vibrations. The channel's edges are HSE06's at r²SCAN's lattice, with the valence edge raised as spin–orbit coupling raises r²SCAN's. The code is our DFT code, but for the channel's lattice and spin–orbit shift and the glass's ε∞, which are VASP's.", "check_against_measurements": {"summary": "This method failed its check, against internal photoemission from one group on 12 channels and photoemission from seven groups on silicon. Between channels, a change in the insulator's conduction edge over the channel's valence edge was 0.68 eV off (root mean square), where 0.5 was allowed and predicting no change gives 0.70. A change of insulator was 0.69 eV off for electrons, against 0.64, and 0.87 for holes, against 0.92. Without silica, both were about twice as far off as predicting no change. Against internal photoemission, the conduction edges of insulators other than silica lay 0.5 eV too low on silicon, on average, and 0.5 eV too high on germanium. Barriers for holes were 0.7 eV too high on average, and Al₂O₃'s and HfO₂'s on silicon 0.9 to 2.3 eV too high. Nine of the alloy channels weren't compared, SiGe among them. The channel's gap, which the barrier for electrons subtracts, is unchecked, as are the density, the permittivity and the bonds.", "properties": {}}, "known_limit": "Where our DFT code holds a lanthanide's 4f shell in the core, it uses pslibrary's PAW files with an added f projector. That projector was set by agreement with VASP, so a repeat in VASP isn't wholly independent.", "caveats": ["The potential feels no long-range field, and it sets where the ions near the interface end up, and so the interface's dipole. Melting eight pairs again in r²SCAN moved their mean barriers by up to 0.7 eV, and the standard errors leave that out.", "A stack has a gap if r²SCAN gives it over 0.3 eV at its one k-point. The others are averaged in, and the mean is unsound if they are the majority.", "The learned potential treated Tb as Y. DFT has Tb with its 4f shell in the core, so the edges leave out any 4f levels.", "By our own rule, a cell is partly crystallised if its cations' strongest Bragg peak is over half a perfect crystal's. Glassy ones have 0.15 to 0.4 of it, and some lie between.", "The hybrid's gaps of these glasses can miss those of real films by about 2 eV either way. Silica's is 9.9 eV against a measured 8.9 (Afanas'ev and Stesmans, 2000)."], "against_photoemission": "This very pair wasn't compared. In the check's AlLaO₃ on Si, the insulator's conduction edge over the channel's valence edge is within 0.1 eV of one group's measured value, and the barrier for holes is 0.36 eV above what follows from that group's gap of the insulator. In the check's LaLuO₃ on Si, the insulator's conduction edge over the channel's valence edge is 0.12 eV below one group's measured value, and the barrier for holes is 0.21 eV above what follows from that group's gap of the insulator. In the check's LaScO₃ on Si, the insulator's conduction edge over the channel's valence edge is 0.18 eV below one group's measured value, and the barrier for holes is within 0.1 eV of what follows from that group's gap of the insulator. Nitrogen moves the valence edge, and this design may miss by another amount.", "this_stack": {"electron_barrier_ev": 0.405, "hole_barrier_ev": 1.895, "r2scan_gap_at_one_k_point_ev": 0.913}, "mean_of_all_stacks": {"electron_barrier_ev": 1.072, "hole_barrier_ev": 1.227, "percent_with_a_gap": 80.0}, "partly_crystallised": false, "strongest_bragg_peak_of_the_cations": 0.433, "mean_atom_of_the_channel_faces": {"bonds_to_insulator_anions": 2.0, "bonds_to_insulator_cations": 0.0, "bonds_along_the_face": 0.0, "share_with_under_four_bonds": 0.0}, "largest_force_left_ev_angstrom": 0.422, "quench_ps": 13.8, "structure_from_learned_potential": {"lattice_angstrom": [[10.88, 0.0, 0.0], [0.0, 10.88, 0.0], [0.0, 0.0, 33.363]], "sites_fractional": [["Si", 0.0225, 0.0179, 0.4067], ["Si", 0.2306, 0.2192, 0.4067], ["Si", 0.9813, 0.4794, 0.4104], ["Si", 0.3012, 0.7702, 0.4174], ["Si", 0.4788, 0.9902, 0.4093], ["Si", 0.7602, 0.2841, 0.4081], ["Si", 0.52, 0.5167, 0.4024], ["Si", 0.7274, 0.7325, 0.4085], ["Si", 0.1253, 0.3736, 0.3684], ["Si", 0.3709, 0.1185, 0.3652], ["Si", 0.1379, 0.8668, 0.3726], ["Si", 0.3748, 0.6306, 0.3669], ["Si", 0.6246, 0.3757, 0.3631], ["Si", 0.8738, 0.1298, 0.3693], ["Si", 0.6258, 0.8823, 0.369], ["Si", 0.8788, 0.6288, 0.3695], ["Si", 0.9989, 0.251, 0.3267], ["Si", 0.2462, 0.9933, 0.3262], ["Si", 0.006, 0.7515, 0.3287], ["Si", 0.2493, 0.5016, 0.3272], ["Si", 0.4975, 0.2466, 0.3257], ["Si", 0.7514, 0.0027, 0.3274], ["Si", 0.5033, 0.7544, 0.3267], ["Si", 0.755, 0.5043, 0.3259], ["Si", 0.125, 0.125, 0.2853], ["Si", 0.375, 0.375, 0.2853], ["Si", 0.125, 0.625, 0.2853], ["Si", 0.375, 0.875, 0.2853], ["Si", 0.625, 0.125, 0.2853], ["Si", 0.875, 0.375, 0.2853], ["Si", 0.625, 0.625, 0.2853], ["Si", 0.875, 0.875, 0.2853], ["Si", 0.0, 0.0, 0.2446], ["Si", 0.25, 0.25, 0.2446], ["Si", 0.0, 0.5, 0.2446], ["Si", 0.25, 0.75, 0.2446], ["Si", 0.5, 0.0, 0.2446], ["Si", 0.75, 0.25, 0.2446], ["Si", 0.5, 0.5, 0.2446], ["Si", 0.75, 0.75, 0.2446], ["Si", 0.125, 0.375, 0.2038], ["Si", 0.375, 0.125, 0.2038], ["Si", 0.125, 0.875, 0.2038], ["Si", 0.375, 0.625, 0.2038], ["Si", 0.625, 0.375, 0.2038], ["Si", 0.875, 0.125, 0.2038], ["Si", 0.625, 0.875, 0.2038], ["Si", 0.875, 0.625, 0.2038], ["Si", 0.0, 0.25, 0.1631], ["Si", 0.25, 0.0, 0.1631], ["Si", 0.0, 0.75, 0.1631], ["Si", 0.25, 0.5, 0.1631], ["Si", 0.5, 0.25, 0.1631], ["Si", 0.75, 0.0, 0.1631], ["Si", 0.5, 0.75, 0.1631], ["Si", 0.75, 0.5, 0.1631], ["Si", 0.125, 0.125, 0.1223], ["Si", 0.375, 0.375, 0.1223], ["Si", 0.125, 0.625, 0.1223], ["Si", 0.375, 0.875, 0.1223], ["Si", 0.625, 0.125, 0.1223], ["Si", 0.875, 0.375, 0.1223], ["Si", 0.625, 0.625, 0.1223], ["Si", 0.875, 0.875, 0.1223], ["Si", 0.9989, 0.9976, 0.0821], ["Si", 0.2561, 0.2485, 0.0792], ["Si", 0.0002, 0.499, 0.0831], ["Si", 0.2527, 0.7485, 0.0803], ["Si", 0.4968, 0.0055, 0.0784], ["Si", 0.7512, 0.2492, 0.0821], ["Si", 0.5013, 0.4947, 0.0801], ["Si", 0.7509, 0.7547, 0.0806], ["Si", 0.1167, 0.3703, 0.0425], ["Si", 0.3842, 0.1364, 0.0323], ["Si", 0.1296, 0.8813, 0.0409], ["Si", 0.3714, 0.6151, 0.0384], ["Si", 0.6294, 0.3668, 0.0393], ["Si", 0.8718, 0.121, 0.0421], ["Si", 0.6285, 0.8842, 0.0386], ["Si", 0.883, 0.626, 0.0421], ["Si", 0.0055, 0.2321, 0.0014], ["Si", 0.2201, 0.0361, 0.9984], ["Si", 0.0282, 0.7281, 0.0022], ["Si", 0.2165, 0.503, 0.999], ["Si", 0.5392, 0.2419, 0.9866], ["Si", 0.7389, 0.027, 0.9951], ["Si", 0.5256, 0.7277, 0.0032], ["Si", 0.7425, 0.5156, 0.0024], ["O", 0.4135, 0.3654, 0.7241], ["Tb", 0.8472, 0.3236, 0.739], ["N", 0.6514, 0.1371, 0.9733], ["Tb", 0.6499, 0.1338, 0.6522], ["N", 0.5087, 0.7438, 0.9536], ["O", 0.2353, 0.5548, 0.7092], ["N", 0.3768, 0.8661, 0.8449], ["O", 0.4679, 0.4552, 0.4453], ["O", 0.6979, 0.2573, 0.4517], ["O", 0.2989, 0.4927, 0.8049], ["La", 0.8774, 0.8186, 0.6647], ["O", 0.9605, 0.9794, 0.7081], ["N", 0.0705, 0.2892, 0.8015], ["N", 0.5331, 0.334, 0.9453], ["O", 0.5046, 0.2798, 0.8145], ["O", 0.5689, 0.3848, 0.5267], ["Tb", 0.5505, 0.8224, 0.6744], ["O", 0.0271, 0.6595, 0.6688], ["O", 0.1218, 0.1253, 0.4232], ["O", 0.3369, 0.8933, 0.5338], ["Tb", 0.3138, 0.6867, 0.5275], ["La", 0.6595, 0.6611, 0.5807], ["Tb", 0.2847, 0.2937, 0.8185], ["O", 0.7751, 0.8078, 0.8073], ["La", 0.448, 0.5324, 0.9342], ["O", 0.9667, 0.9335, 0.6194], ["Tb", 0.0218, 0.9765, 0.9381], ["La", 0.5, 0.186, 0.7483], ["Tb", 0.9618, 0.8028, 0.8355], ["La", 0.3798, 0.8595, 0.9171], ["Tb", 0.3864, 0.9239, 0.7832], ["N", 0.6848, 0.8456, 0.6208], ["La", 0.6048, 0.4428, 0.6702], ["O", 0.1038, 0.6587, 0.8439], ["La", 0.1246, 0.7186, 0.7298], ["O", 0.2088, 0.0958, 0.6044], ["La", 0.0036, 0.5057, 0.5282], ["O", 0.9825, 0.6665, 0.775], ["O", 0.7109, 0.8182, 0.7147], ["O", 0.942, 0.2924, 0.961], ["O", 0.5719, 0.6052, 0.7879], ["O", 0.5052, 0.0277, 0.6852], ["Tb", 0.3225, 0.0306, 0.6539], ["Tb", 0.4029, 0.5577, 0.749], ["O", 0.4874, 0.6257, 0.6836], ["O", 0.3778, 0.1867, 0.5268], ["O", 0.9661, 0.9879, 0.5298], ["O", 0.7037, 0.043, 0.5242], ["La", 0.0107, 0.1244, 0.6468], ["N", 0.7816, 0.4925, 0.7064], ["O", 0.2274, 0.145, 0.6946], ["O", 0.0937, 0.8765, 0.8859], ["N", 0.7537, 0.4909, 0.6162], ["O", 0.0451, 0.515, 0.4538], ["La", 0.7411, 0.7644, 0.9343], ["La", 0.2946, 0.6314, 0.641], ["O", 0.2733, 0.4162, 0.6323], ["La", 0.2107, 0.0533, 0.5393], ["O", 0.6745, 0.24, 0.707], ["O", 0.0473, 0.4413, 0.8843], ["O", 0.876, 0.7069, 0.8855], ["La", 0.953, 0.7981, 0.4949], ["La", 0.5256, 0.923, 0.5007], ["Tb", 0.5948, 0.784, 0.8372], ["O", 0.3049, 0.7381, 0.768], ["O", 0.2671, 0.2048, 0.8764], ["La", 0.6334, 0.4408, 0.8352], ["O", 0.2838, 0.6617, 0.9045], ["Tb", 0.9213, 0.4856, 0.6598], ["N", 0.1121, 0.1369, 0.9791], ["La", 0.5653, 0.1012, 0.857], ["La", 0.6592, 0.5708, 0.4853], ["O", 0.2637, 0.4786, 0.5166], ["La", 0.7362, 0.3182, 0.5719], ["Tb", 0.2982, 0.6684, 0.8377], ["O", 0.5277, 0.0747, 0.4471], ["O", 0.8183, 0.1688, 0.7812], ["Tb", 0.8156, 0.9783, 0.5782], ["O", 0.7687, 0.498, 0.9544], ["N", 0.5758, 0.0014, 0.7949], ["O", 0.2965, 0.276, 0.4464], ["O", 0.956, 0.9701, 0.4471], ["N", 0.8286, 0.6322, 0.529], ["O", 0.0052, 0.0002, 0.8119], ["N", 0.399, 0.8789, 0.4334], ["La", 0.39, 0.3685, 0.5701], ["O", 0.7347, 0.2517, 0.871], ["O", 0.4085, 0.6012, 0.5839], ["Tb", 0.2561, 0.4794, 0.4533], ["O", 0.5548, 0.275, 0.6192], ["O", 0.1237, 0.6185, 0.9846], ["O", 0.1099, 0.6937, 0.5317], ["O", 0.0256, 0.1271, 0.8904], ["O", 0.2459, 0.4348, 0.9563], ["O", 0.9082, 0.3074, 0.5267], ["Tb", 0.1285, 0.2882, 0.9194], ["Tb", 0.9165, 0.1967, 0.8371], ["N", 0.8145, 0.1502, 0.6136], ["O", 0.639, 0.625, 0.0021], ["Tb", 0.0734, 0.6388, 0.9098], ["O", 0.9794, 0.7722, 0.958], ["O", 0.2365, 0.9544, 0.9571], ["N", 0.628, 0.6162, 0.417], ["O", 0.5486, 0.6052, 0.8724], ["O", 0.335, 0.8361, 0.6621], ["O", 0.7708, 0.7693, 0.454], ["Tb", 0.4928, 0.2603, 0.4755], ["La", 0.7743, 0.9732, 0.7629], ["O", 0.536, 0.714, 0.517], ["Tb", 0.2211, 0.3549, 0.6911], ["Tb", 0.746, 0.2986, 0.9364], ["La", 0.0922, 0.1186, 0.7534], ["O", 0.8742, 0.3777, 0.4216], ["O", 0.8212, 0.9615, 0.959], ["Tb", 0.0224, 0.4866, 0.8184], ["Tb", 0.1771, 0.0309, 0.8516], ["La", 0.8604, 0.1342, 0.4876], ["N", 0.2825, 0.0975, 0.7889], ["La", 0.7669, 0.6376, 0.7568], ["N", 0.0064, 0.3158, 0.6924], ["O", 0.8242, 0.4482, 0.7996], ["O", 0.6213, 0.9027, 0.8876], ["O", 0.2681, 0.6843, 0.4568]]}, "structure_after_r2scan": {"lattice_angstrom": [[10.88, 0.0, 0.0], [0.0, 10.88, 0.0], [0.0, 0.0, 33.363]], "sites_fractional": [["Si", 0.0214, 0.0174, 0.4048], ["Si", 0.2245, 0.2215, 0.4047], ["Si", 0.9752, 0.4841, 0.409], ["Si", 0.2935, 0.77, 0.4154], ["Si", 0.4718, 0.992, 0.4075], ["Si", 0.7564, 0.2872, 0.4088], ["Si", 0.5185, 0.5178, 0.4014], ["Si", 0.7163, 0.7408, 0.4103], ["Si", 0.1189, 0.3767, 0.3675], ["Si", 0.3672, 0.1229, 0.3642], ["Si", 0.136, 0.8686, 0.3712], ["Si", 0.3714, 0.6301, 0.3665], ["Si", 0.624, 0.3771, 0.3627], ["Si", 0.8692, 0.1303, 0.3702], ["Si", 0.6198, 0.8856, 0.3682], ["Si", 0.8728, 0.6374, 0.371], ["Si", 0.9956, 0.2488, 0.3266], ["Si", 0.2464, 0.9938, 0.3253], ["Si", 0.0041, 0.7515, 0.3283], ["Si", 0.2482, 0.5007, 0.3267], ["Si", 0.4981, 0.2476, 0.3252], ["Si", 0.7502, 0.0023, 0.3271], ["Si", 0.5019, 0.7536, 0.3263], ["Si", 0.7555, 0.5064, 0.3262], ["Si", 0.125, 0.125, 0.2853], ["Si", 0.375, 0.375, 0.2853], ["Si", 0.125, 0.625, 0.2853], ["Si", 0.375, 0.875, 0.2853], ["Si", 0.625, 0.125, 0.2853], ["Si", 0.875, 0.375, 0.2853], ["Si", 0.625, 0.625, 0.2853], ["Si", 0.875, 0.875, 0.2853], ["Si", 0.0, 0.0, 0.2446], ["Si", 0.25, 0.25, 0.2446], ["Si", 0.0, 0.5, 0.2446], ["Si", 0.25, 0.75, 0.2446], ["Si", 0.5, 0.0, 0.2446], ["Si", 0.75, 0.25, 0.2446], ["Si", 0.5, 0.5, 0.2446], ["Si", 0.75, 0.75, 0.2446], ["Si", 0.125, 0.375, 0.2038], ["Si", 0.375, 0.125, 0.2038], ["Si", 0.125, 0.875, 0.2038], ["Si", 0.375, 0.625, 0.2038], ["Si", 0.625, 0.375, 0.2038], ["Si", 0.875, 0.125, 0.2038], ["Si", 0.625, 0.875, 0.2038], ["Si", 0.875, 0.625, 0.2038], ["Si", 0.0, 0.25, 0.1631], ["Si", 0.25, 0.0, 0.1631], ["Si", 0.0, 0.75, 0.1631], ["Si", 0.25, 0.5, 0.1631], ["Si", 0.5, 0.25, 0.1631], ["Si", 0.75, 0.0, 0.1631], ["Si", 0.5, 0.75, 0.1631], ["Si", 0.75, 0.5, 0.1631], ["Si", 0.125, 0.125, 0.1223], ["Si", 0.375, 0.375, 0.1223], ["Si", 0.125, 0.625, 0.1223], ["Si", 0.375, 0.875, 0.1223], ["Si", 0.625, 0.125, 0.1223], ["Si", 0.875, 0.375, 0.1223], ["Si", 0.625, 0.625, 0.1223], ["Si", 0.875, 0.875, 0.1223], ["Si", 0.0006, 0.9958, 0.0821], ["Si", 0.2553, 0.2475, 0.0794], ["Si", 0.0015, 0.4975, 0.0839], ["Si", 0.2512, 0.7486, 0.08], ["Si", 0.4955, 0.0063, 0.079], ["Si", 0.7499, 0.2495, 0.0823], ["Si", 0.5011, 0.4948, 0.0807], ["Si", 0.7507, 0.7539, 0.0809], ["Si", 0.1145, 0.3674, 0.0431], ["Si", 0.3813, 0.1338, 0.0322], ["Si", 0.1264, 0.8779, 0.0392], ["Si", 0.3698, 0.6129, 0.0389], ["Si", 0.6253, 0.3656, 0.0396], ["Si", 0.8695, 0.1175, 0.0435], ["Si", 0.6251, 0.884, 0.0395], ["Si", 0.8812, 0.6207, 0.0434], ["Si", 0.0014, 0.2285, 0.003], ["Si", 0.2189, 0.0334, 0.9976], ["Si", 0.0206, 0.7218, 0.0023], ["Si", 0.2146, 0.5008, 0.0002], ["Si", 0.5368, 0.2398, 0.9881], ["Si", 0.7369, 0.025, 0.9967], ["Si", 0.5249, 0.7236, 0.0047], ["Si", 0.7389, 0.5138, 0.0033], ["O", 0.4175, 0.3662, 0.7185], ["Tb", 0.8284, 0.3092, 0.7393], ["N", 0.6528, 0.1388, 0.976], ["Tb", 0.6289, 0.1267, 0.651], ["N", 0.5128, 0.7287, 0.9542], ["O", 0.2288, 0.5406, 0.7108], ["N", 0.3475, 0.8693, 0.8481], ["O", 0.4665, 0.4492, 0.4434], ["O", 0.6927, 0.263, 0.4527], ["O", 0.3565, 0.4783, 0.8082], ["La", 0.8929, 0.8074, 0.6605], ["O", 0.9601, 0.9772, 0.7039], ["N", 0.0639, 0.2926, 0.8063], ["N", 0.529, 0.3278, 0.9456], ["O", 0.4965, 0.2619, 0.8108], ["O", 0.5578, 0.3736, 0.5264], ["Tb", 0.5672, 0.801, 0.6662], ["O", 0.0203, 0.6342, 0.667], ["O", 0.1187, 0.1254, 0.4212], ["O", 0.351, 0.8814, 0.5316], ["Tb", 0.3127, 0.6771, 0.5265], ["La", 0.6726, 0.6391, 0.5736], ["Tb", 0.2738, 0.2895, 0.8217], ["O", 0.7833, 0.8186, 0.7974], ["La", 0.4438, 0.5231, 0.9339], ["O", 0.9679, 0.9285, 0.6147], ["Tb", 0.0151, 0.9684, 0.9405], ["La", 0.4563, 0.1788, 0.7453], ["Tb", 0.9624, 0.7955, 0.8321], ["La", 0.3889, 0.854, 0.919], ["Tb", 0.3753, 0.9127, 0.7864], ["N", 0.7024, 0.8152, 0.616], ["La", 0.5882, 0.442, 0.6651], ["O", 0.1044, 0.6425, 0.8437], ["La", 0.1249, 0.7096, 0.7302], ["O", 0.2039, 0.0818, 0.6069], ["La", 0.0078, 0.4869, 0.5251], ["O", 0.9755, 0.6517, 0.7759], ["O", 0.7164, 0.8057, 0.7072], ["O", 0.9354, 0.2878, 0.9629], ["O", 0.5771, 0.6187, 0.7833], ["O", 0.4892, 0.9894, 0.6713], ["Tb", 0.292, 0.001, 0.6591], ["Tb", 0.4043, 0.5577, 0.7465], ["O", 0.4733, 0.6232, 0.6792], ["O", 0.3541, 0.1905, 0.5272], ["O", 0.9531, 0.9662, 0.5271], ["O", 0.6927, 0.0335, 0.5228], ["La", 0.993, 0.1161, 0.6447], ["N", 0.765, 0.476, 0.7033], ["O", 0.2521, 0.1437, 0.7027], ["O", 0.0752, 0.8577, 0.8883], ["N", 0.7483, 0.4699, 0.6131], ["O", 0.0418, 0.5198, 0.452], ["La", 0.7371, 0.7598, 0.9351], ["La", 0.2637, 0.6229, 0.6409], ["O", 0.233, 0.4101, 0.6299], ["La", 0.2179, 0.0343, 0.5406], ["O", 0.6655, 0.1907, 0.7128], ["O", 0.034, 0.442, 0.8893], ["O", 0.8244, 0.7121, 0.8739], ["La", 0.9583, 0.7824, 0.4908], ["La", 0.5436, 0.8882, 0.4914], ["Tb", 0.6206, 0.7857, 0.8351], ["O", 0.3019, 0.7231, 0.7706], ["O", 0.2626, 0.2018, 0.8792], ["La", 0.5921, 0.4473, 0.8279], ["O", 0.2789, 0.6583, 0.9073], ["Tb", 0.9105, 0.4644, 0.6582], ["N", 0.1087, 0.1343, 0.9809], ["La", 0.5559, 0.0996, 0.8567], ["La", 0.6619, 0.5363, 0.4822], ["O", 0.2563, 0.4707, 0.5132], ["La", 0.7251, 0.3, 0.5689], ["Tb", 0.3072, 0.6573, 0.8402], ["O", 0.5248, 0.0689, 0.4468], ["O", 0.8525, 0.1418, 0.7773], ["Tb", 0.8065, 0.9629, 0.5759], ["O", 0.7556, 0.4978, 0.9547], ["N", 0.5682, 0.9791, 0.7969], ["O", 0.2914, 0.2743, 0.4448], ["O", 0.9641, 0.9614, 0.4457], ["N", 0.8327, 0.6116, 0.5242], ["O", 0.0224, 0.9921, 0.8147], ["N", 0.3955, 0.8758, 0.4303], ["La", 0.3722, 0.3643, 0.569], ["O", 0.7336, 0.231, 0.8705], ["O", 0.3833, 0.5893, 0.5848], ["Tb", 0.2537, 0.4805, 0.4492], ["O", 0.5394, 0.2743, 0.6193], ["O", 0.1222, 0.6165, 0.9855], ["O", 0.1074, 0.6841, 0.5323], ["O", 0.0219, 0.1174, 0.8934], ["O", 0.2439, 0.4334, 0.9573], ["O", 0.9007, 0.29, 0.5259], ["Tb", 0.1214, 0.2839, 0.9223], ["Tb", 0.915, 0.1752, 0.839], ["N", 0.7977, 0.1344, 0.6134], ["O", 0.6484, 0.6343, 0.007], ["Tb", 0.0821, 0.6395, 0.9109], ["O", 0.9668, 0.7591, 0.9574], ["O", 0.2369, 0.9581, 0.9545], ["N", 0.6248, 0.6175, 0.4183], ["O", 0.5163, 0.6103, 0.8673], ["O", 0.2436, 0.8176, 0.6761], ["O", 0.7465, 0.7937, 0.4559], ["Tb", 0.4796, 0.2507, 0.475], ["La", 0.7475, 0.9784, 0.7529], ["O", 0.5363, 0.6817, 0.5147], ["Tb", 0.2095, 0.3469, 0.6903], ["Tb", 0.7422, 0.2955, 0.9355], ["La", 0.0802, 0.1128, 0.7554], ["O", 0.8663, 0.3862, 0.4223], ["O", 0.8151, 0.9574, 0.9602], ["Tb", 0.9906, 0.4798, 0.8242], ["Tb", 0.1812, 0.0161, 0.8563], ["La", 0.8513, 0.115, 0.4852], ["N", 0.2776, 0.096, 0.7909], ["La", 0.7705, 0.6309, 0.7529], ["N", 0.9964, 0.2986, 0.6944], ["O", 0.7988, 0.4398, 0.7961], ["O", 0.6062, 0.902, 0.8882], ["O", 0.2582, 0.6876, 0.4556]]}, "definitions": "The barrier for holes is the channel's valence edge less the insulator's, and that for electrons is the insulator's conduction edge less the channel's. By our own rule, the glass's valence edge passes over one filled level for every 20 anions, which in oxides usually puts it 0.2 to 0.7 eV under the highest, and with nitrogen can put it further. Its conduction edge passes over up to as many empty levels that are spread over fewer than ten atoms.", "run_times": ["r²SCAN and HSE06 on the channel's crystal in our DFT code (8 atoms): 26 s on 16 vCPUs (Intel Xeon).", "melt, quench and vibrations of the glass with PET-MAD, 6 runs (95 atoms): 1,534 to 2,235 s each on 4 vCPUs (AMD EPYC).", "r²SCAN relaxation of the glass in our DFT code, 6 runs (95 atoms): 331 to 864 s each on 16 vCPUs (AMD EPYC, Intel Xeon).", "levels of the glass in our DFT code, once with HSE06 and twice with dielectric-dependent PBE0, 6 runs (95 atoms): 306 to 1,058 s each on 16 vCPUs (AMD EPYC, Intel Xeon).", "melt and quench of the insulator on the channel with PET-MAD, 10 runs (211 atoms): 550 to 1,166 s each on 16 vCPUs (AMD EPYC, Intel Xeon).", "r²SCAN relaxation of the stack in our DFT code, 10 runs (211 atoms): 179 to 381 s each on 16 vCPUs (AMD EPYC)."]}